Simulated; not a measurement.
{"material": "Ir(111) on TaC(001) (rock salt structure)", "family": "metal films on ceramics with which they would react", "design": {"metal": "Ir(111)", "substrate": "TaC(001)"}, "interface": "Ir(111) on TaC(001) (rock salt structure)", "metal_structure": "fcc", "model": "A clean film on a clean face, at 0 K. It is strained to a common cell with at least six of its atoms to a layer, and never to a smaller one or a multiple of that, even where the two lattices match, so it usually meets the face at many different sites. The work of adhesion is the work to part them, or twice the metal's surface energy if that is less. The contact angle follows from it by the Young–Dupré equation.", "method": "r²SCAN+rVV10 with PAW at 450 eV, in the DFT code. The learned potential PET-MAD searched for the face's reconstruction and the film's placing, and DFT relaxed the lowest that it found, with the ceramic's lower half held and the film's outer layers rigid. There is no dipole correction. Each material's crystal and surface energy, and an insulator's band edges, were calculated once beforehand, and aren't among this design's timed runs.", "check_against_measurements": {"summary": "This method failed its check. On 45 pairs that would react, changes in the work of adhesion were 1.3 J/m² from those of liquid drops, mostly read at second hand, where 0.45 was allowed and predicting none gives 0.94. Under half of the large changes had the right sign. The drops' works were divided by 0.78, for temperature. A real drop lies on the products of its reaction, while this film lies on the unreacted crystal. The angle was not scored, and the height and any barrier are unchecked.", "properties": {}}, "work_of_adhesion_J_per_m2": 3.76, "work_to_part_J_per_m2": 3.76, "work_to_part_before_sides_relax_J_per_m2": 4.74, "work_to_part_by_PET_MAD_J_per_m2": 2.71, "given_back_as_sides_relax_J_per_m2": {"film": 0.56, "ceramic": 0.41}, "contact_angle_degrees": 73, "metal_surface_energy_J_per_m2": 2.91, "ceramic_surface_energy_mean_of_both_faces_J_per_m2": 2.14, "first_layer_above_highest_ceramic_atom_angstrom": 2.17, "first_layer_to_nearest_ceramic_atom": {"Ir–C": {"least_angstrom": 2.17, "mean_angstrom": 2.5, "film_atoms": 15, "film_atoms_near_the_least": 10, "near_means_within_angstrom": 0.35}, "Ir–Ta": {"least_angstrom": 2.52, "mean_angstrom": 2.65, "film_atoms": 15, "film_atoms_near_the_least": 15, "near_means_within_angstrom": 0.35}}, "in_the_top_angstrom_of_a_cell_of_the_bare_face": "1 C and 1 Ta", "area_angstrom2": 99.2, "film_principal_strains": [0.039, -0.0002], "angle_as_laid_between_film_shortest_in_plane_bond_and_face_shortest_repeat_degrees": 4.4, "k_mesh": [3, 3, 1], "structure_relaxed_by_PET_MAD": {"cell_angstrom": [[3.15, 9.449, 0.0], [-9.449, 3.15, 0.0], [0.0, 0.0, 26.653]], "elements": ["C", "C", "C", "C", "C", "C", "C", "C", "C", "C", "Ta", "Ta", "Ta", "Ta", "Ta", "Ta", "Ta", "Ta", "Ta", "Ta", "C", "C", "C", "C", "C", "C", "C", "C", "C", "C", "Ta", "Ta", "Ta", "Ta", "Ta", "Ta", "Ta", "Ta", "Ta", "Ta", "C", "C", "C", "C", "C", "C", "C", "C", "C", "C", "Ta", "Ta", "Ta", "Ta", "Ta", "Ta", "Ta", "Ta", "Ta", "Ta", "C", "C", "C", "C", "C", "C", "C", "C", "C", "C", "Ta", "Ta", "Ta", "Ta", "Ta", "Ta", "Ta", "Ta", "Ta", "Ta", "Ir", "Ir", "Ir", "Ir", "Ir", "Ir", "Ir", "Ir", "Ir", "Ir", "Ir", "Ir", "Ir", "Ir", "Ir", "Ir", "Ir", "Ir", "Ir", "Ir", "Ir", "Ir", "Ir", "Ir", "Ir", "Ir", "Ir", "Ir", "Ir", "Ir", "Ir", "Ir", "Ir", "Ir", "Ir", "Ir", "Ir", "Ir", "Ir", "Ir", "Ir", "Ir", "Ir", "Ir", "Ir", "Ir", "Ir", "Ir", "Ir", "Ir", "Ir", "Ir", "Ir", "Ir", "Ir", "Ir", "Ir", "Ir", "Ir", "Ir"], "positions_angstrom": [[-4.726, 4.724, 5.5], [-4.726, 7.873, 5.5], [-4.726, 11.023, 5.5], [-1.576, 4.724, 5.5], [-1.576, 7.873, 5.5], [-1.576, 11.023, 5.5], [-7.875, 4.724, 5.5], [1.574, 4.724, 5.5], [1.574, 7.873, 5.5], [-1.576, 1.574, 5.5], [-6.3, 3.149, 5.703], [-6.3, 6.298, 5.703], [-6.3, 9.448, 5.703], [-3.15, 3.149, 5.703], [-3.15, 6.298, 5.703], [-3.15, 9.448, 5.703], [3.149, 9.448, 5.703], [-0.001, 3.149, 5.703], [-0.001, 6.298, 5.703], [-0.001, 9.448, 5.703], [-6.299, 3.15, 7.799], [-6.299, 6.299, 7.799], [-6.299, 9.449, 7.799], [-3.15, 3.15, 7.799], [-3.15, 6.299, 7.799], [-3.15, 9.449, 7.799], [0.0, 0.0, 7.799], [0.0, 3.15, 7.799], [0.0, 6.299, 7.799], [-0.0, 9.449, 7.799], [-4.724, 4.724, 7.799], [-4.724, 7.874, 7.799], [-4.724, 11.024, 7.799], [-1.575, 4.724, 7.799], [-1.575, 7.874, 7.799], [-4.724, 1.575, 7.799], [-7.874, 4.724, 7.799], [1.575, 4.724, 7.799], [1.575, 7.874, 7.799], [-1.575, 1.575, 7.799], [-4.716, 4.728, 10.052], [-4.716, 7.876, 10.046], [-4.721, 11.034, 10.059], [-1.578, 4.723, 10.03], [-1.578, 7.875, 10.054], [-4.718, 1.572, 10.051], [-7.872, 4.724, 10.032], [1.577, 4.719, 10.044], [1.575, 7.866, 10.053], [-1.58, 1.569, 10.032], [-6.279, 3.148, 10.0], [-6.279, 6.301, 10.001], [-6.286, 9.449, 9.991], [-3.159, 3.147, 9.957], [-3.146, 6.303, 9.979], [-3.145, 9.453, 10.002], [-0.009, -0.012, 10.007], [-0.009, 3.146, 9.999], [-0.007, 6.306, 9.995], [-0.004, 9.439, 9.989], [-6.279, 3.163, 12.285], [-6.278, 6.284, 12.307], [-6.283, 9.436, 12.329], [-3.151, 3.136, 12.255], [-3.132, 6.334, 12.285], [-3.119, 9.485, 12.235], [3.13, 9.47, 12.336], [-0.013, 3.147, 12.292], [-0.03, 6.276, 12.236], [-0.016, 9.414, 12.249], [-4.682, 4.712, 12.252], [-4.728, 7.817, 12.229], [-4.713, 10.958, 12.252], [-1.603, 4.691, 12.198], [-1.582, 7.878, 12.254], [-1.56, 11.072, 12.25], [-7.851, 4.713, 12.179], [1.558, 4.777, 12.214], [1.584, 7.917, 12.24], [-1.606, 1.605, 12.2], [-4.778, 14.273, 14.741], [-4.988, 11.567, 14.742], [-2.143, 18.317, 14.556], [-2.361, 15.546, 14.429], [-7.015, 15.746, 14.372], [-7.169, 12.975, 14.433], [-7.5, 10.269, 14.704], [-4.574, 16.985, 14.741], [-9.331, 17.184, 14.544], [-9.471, 14.517, 14.508], [-9.638, 11.855, 14.358], [-6.826, 18.542, 14.342], [-2.502, 12.735, 14.41], [-12.216, 13.091, 14.36], [-9.323, 19.811, 14.409], [-3.857, 15.58, 16.84], [-4.049, 12.865, 16.834], [-4.272, 10.127, 16.79], [-1.365, 16.858, 16.744], [-6.224, 17.078, 16.776], [-6.433, 14.327, 16.795], [-6.632, 11.592, 16.838], [-3.68, 18.299, 16.855], [-8.5, 18.538, 16.731], [-8.701, 15.822, 16.766], [-8.919, 13.107, 16.731], [-6.004, 19.831, 16.753], [-11.036, 17.261, 16.744], [-11.238, 14.524, 16.718], [-11.451, 11.804, 16.694], [-2.964, 16.906, 18.94], [-3.174, 14.176, 18.94], [-3.384, 11.446, 18.94], [-3.594, 8.716, 18.94], [-5.274, 18.375, 18.94], [-5.484, 15.646, 18.94], [-5.694, 12.916, 18.94], [-5.904, 10.186, 18.94], [-7.583, 19.845, 18.94], [-7.793, 17.116, 18.94], [-8.003, 14.386, 18.94], [-8.213, 11.656, 18.94], [-10.103, 18.585, 18.94], [-10.313, 15.856, 18.94], [-10.523, 13.126, 18.94], [-4.784, 14.246, 21.153], [-4.994, 11.516, 21.153], [-2.054, 18.235, 21.153], [-2.264, 15.506, 21.153], [-7.094, 15.716, 21.153], [-7.303, 12.986, 21.153], [-7.513, 10.256, 21.153], [-4.574, 16.976, 21.153], [-9.403, 17.186, 21.153], [-9.613, 14.456, 21.153], [-9.823, 11.726, 21.153], [-6.884, 18.445, 21.153], [-2.474, 12.776, 21.153], [-12.133, 13.196, 21.153], [-9.193, 19.915, 21.153]]}, "structure_relaxed_by_DFT": {"cell_angstrom": [[3.15, 9.449, 0.0], [-9.449, 3.15, 0.0], [0.0, 0.0, 26.653]], "elements": ["C", "C", "C", "C", "C", "C", "C", "C", "C", "C", "Ta", "Ta", "Ta", "Ta", "Ta", "Ta", "Ta", "Ta", "Ta", "Ta", "C", "C", "C", "C", "C", "C", "C", "C", "C", "C", "Ta", "Ta", "Ta", "Ta", "Ta", "Ta", "Ta", "Ta", "Ta", "Ta", "C", "C", "C", "C", "C", "C", "C", "C", "C", "C", "Ta", "Ta", "Ta", "Ta", "Ta", "Ta", "Ta", "Ta", "Ta", "Ta", "C", "C", "C", "C", "C", "C", "C", "C", "C", "C", "Ta", "Ta", "Ta", "Ta", "Ta", "Ta", "Ta", "Ta", "Ta", "Ta", "Ir", "Ir", "Ir", "Ir", "Ir", "Ir", "Ir", "Ir", "Ir", "Ir", "Ir", "Ir", "Ir", "Ir", "Ir", "Ir", "Ir", "Ir", "Ir", "Ir", "Ir", "Ir", "Ir", "Ir", "Ir", "Ir", "Ir", "Ir", "Ir", "Ir", "Ir", "Ir", "Ir", "Ir", "Ir", "Ir", "Ir", "Ir", "Ir", "Ir", "Ir", "Ir", "Ir", "Ir", "Ir", "Ir", "Ir", "Ir", "Ir", "Ir", "Ir", "Ir", "Ir", "Ir", "Ir", "Ir", "Ir", "Ir", "Ir", "Ir"], "positions_angstrom": [[-4.726, 4.724, 5.5], [-4.726, 7.873, 5.5], [-4.726, 11.023, 5.5], [-1.576, 4.724, 5.5], [-1.576, 7.873, 5.5], [-1.576, 11.023, 5.5], [-7.875, 4.724, 5.5], [1.574, 4.724, 5.5], [1.574, 7.873, 5.5], [-1.576, 1.574, 5.5], [-6.3, 3.149, 5.703], [-6.3, 6.298, 5.703], [-6.3, 9.448, 5.703], [-3.15, 3.149, 5.703], [-3.15, 6.298, 5.703], [-3.15, 9.448, 5.703], [3.149, 9.448, 5.703], [-0.001, 3.149, 5.703], [-0.001, 6.298, 5.703], [-0.001, 9.448, 5.703], [-6.299, 3.15, 7.799], [-6.299, 6.299, 7.799], [-6.299, 9.449, 7.799], [-3.15, 3.15, 7.799], [-3.15, 6.299, 7.799], [-3.15, 9.449, 7.799], [0.0, 0.0, 7.799], [0.0, 3.15, 7.799], [0.0, 6.299, 7.799], [0.0, 9.449, 7.799], [-4.724, 4.724, 7.799], [-4.724, 7.874, 7.799], [-4.724, 11.024, 7.799], [-1.575, 4.724, 7.799], [-1.575, 7.874, 7.799], [-4.724, 1.575, 7.799], [-7.874, 4.724, 7.799], [1.575, 4.724, 7.799], [1.575, 7.874, 7.799], [-1.575, 1.575, 7.799], [-4.726, 4.725, 10.043], [-4.725, 7.872, 10.036], [-4.729, 11.027, 10.058], [-1.576, 4.72, 10.027], [-1.578, 7.875, 10.035], [-4.722, 1.573, 10.044], [-7.874, 4.722, 10.052], [1.576, 4.72, 10.055], [1.578, 7.867, 10.05], [-1.571, 1.573, 10.027], [-6.288, 3.144, 9.98], [-6.293, 6.298, 9.988], [-6.295, 9.449, 9.979], [-3.158, 3.144, 9.944], [-3.144, 6.308, 9.952], [-3.144, 9.466, 9.978], [-0.007, -0.01, 9.989], [-0.002, 3.151, 9.987], [-0.011, 6.293, 9.978], [-0.004, 9.432, 9.974], [-6.268, 3.16, 12.251], [-6.27, 6.289, 12.274], [-6.272, 9.438, 12.298], [-3.153, 3.125, 12.237], [-3.132, 6.336, 12.255], [-3.115, 9.48, 12.223], [3.116, 9.457, 12.303], [-0.026, 3.144, 12.263], [-0.037, 6.272, 12.228], [-0.03, 9.408, 12.225], [-4.667, 4.709, 12.242], [-4.713, 7.809, 12.218], [-4.699, 10.945, 12.262], [-1.617, 4.695, 12.205], [-1.588, 7.86, 12.225], [-1.557, 11.056, 12.252], [-7.837, 4.693, 12.218], [1.546, 4.788, 12.238], [1.56, 7.935, 12.25], [-1.613, 1.617, 12.194], [-4.796, 14.296, 14.732], [-4.992, 11.581, 14.716], [-2.184, 18.351, 14.504], [-2.41, 15.57, 14.37], [-7.002, 15.771, 14.344], [-7.166, 12.985, 14.399], [-7.545, 10.276, 14.676], [-4.603, 17.01, 14.727], [-9.337, 17.193, 14.539], [-9.471, 14.57, 14.462], [-9.665, 11.916, 14.303], [-6.853, 18.584, 14.329], [-2.541, 12.741, 14.359], [-12.272, 13.071, 14.326], [-9.359, 19.798, 14.354], [-3.848, 15.602, 16.803], [-4.047, 12.892, 16.798], [-4.288, 10.145, 16.75], [-1.387, 16.875, 16.692], [-6.247, 17.084, 16.742], [-6.451, 14.33, 16.756], [-6.656, 11.597, 16.796], [-3.68, 18.316, 16.813], [-8.513, 18.547, 16.698], [-8.722, 15.828, 16.729], [-8.929, 13.126, 16.682], [-6.012, 19.844, 16.729], [-11.05, 17.274, 16.696], [-11.249, 14.537, 16.672], [-11.467, 11.809, 16.652], [-2.972, 16.916, 18.892], [-3.182, 14.186, 18.892], [-3.392, 11.457, 18.892], [-3.602, 8.727, 18.892], [-5.282, 18.386, 18.892], [-5.492, 15.656, 18.892], [-5.702, 12.927, 18.892], [-5.912, 10.197, 18.892], [-7.592, 19.856, 18.892], [-7.802, 17.126, 18.892], [-8.012, 14.396, 18.892], [-8.222, 11.667, 18.892], [-10.112, 18.596, 18.892], [-10.322, 15.866, 18.892], [-10.532, 13.137, 18.892], [-4.792, 14.256, 21.105], [-5.002, 11.527, 21.105], [-2.063, 18.246, 21.105], [-2.273, 15.516, 21.105], [-7.102, 15.726, 21.105], [-7.312, 12.997, 21.105], [-7.522, 10.267, 21.105], [-4.582, 16.986, 21.105], [-9.412, 17.196, 21.105], [-9.622, 14.466, 21.105], [-9.832, 11.737, 21.105], [-6.892, 18.456, 21.105], [-2.483, 12.787, 21.105], [-12.142, 13.206, 21.105], [-9.202, 19.926, 21.105]]}, "notes_on_the_results": {"warnings": ["By PET-MAD's energies of known phases, these two would react, by 0.32 eV an atom. This is their contact before any new phase has grown."]}, "run_times": ["search of a film's placings with PET-MAD (140 atoms): 58 s on 16 vCPUs (Intel Xeon).", "r²SCAN+rVV10 relaxation of a slab, 5 runs (60 to 140 atoms): 30 to 699 s each on 16 vCPUs (AMD EPYC)."]}